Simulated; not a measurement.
{"formula": "SrLaCoMnO6", "space_group": "Cm", "property": "magnetic ordering temperature, exchange couplings and magnons", "method": {"name": "r²SCAN+U (U = 2.3 eV on Co and 1.7 eV on Mn) fit to collinear orders' energies, with a classical Monte Carlo", "program": "The DFT code and UppASD 6.0.2", "known_error": "On oxides and fluorides with a U it was mostly too low, and came within a quarter of the measured ordering temperature for 7 of 9 in our first test but only 1 of 11 in a second, where it gave 0.1 to 2 times the measured one, and it was far too high for a ferromagnetic iodide."}, "notes": ["These values belong to the calculated collinear order, which may well not be the real one, and another order would have others.", "The couplings are from the energies of collinear orders, with the relaxed crystal held. 31 runs were made, in cells of up to 80 atoms. The k-meshes have 12 to 18 points.", "The Curie–Weiss temperature is much rougher than an ordering temperature, and can have the wrong sign where couplings compete.", "With a U the couplings and magnons may still be too strong. Classical spins order too low, which can hide that in the temperature.", "The remaining notes are on the crystal's structure and ground state.", "In our tests on oxides, the gap in r²SCAN with a U missed measured ones by 0.5 eV on average, and was about as often too wide as too narrow.", "r²SCAN+U can choose the wrong magnetic order, or give one to a crystal that really has none.", "With a U, an order of the d orbitals can distort a crystal far more than it really does."], "caution": "Some of these results are doubtful; see the notes after them.", "structure": {"cell": {"a": 9.308, "b": 5.502, "c": 5.547, "beta": 126.2}, "sites": [["Sr", "2a", 0, 0, 0], ["La", "2a", 0.4992, 0, 0.4943], ["Co", "2a", 0.2497, 0, 0.7506], ["Mn", "2a", 0.7498, 0, 0.2503], ["O", "2a", 0.0009, 0, 0.5443], ["O", "2a", 0.4989, 0, 0.9449], ["O", "4b", 0.2237, 0.2607, 0.4689], ["O", "4b", 0.2761, 0.2529, 0.0386]], "relaxed_in": "r²SCAN+U (U = 2.3 eV on Co and 1.7 eV on Mn)", "starting_structure": "a calculated one from the Alexandria database"}, "values": {"neel_temperature_K": null}, "ground_state": {"method": "r²SCAN+U", "program": "dft", "energy_above_hull_meV_per_atom": 0, "magnetic_order": "antiferromagnetic", "kind_of_order_is_decided_in_this_method": false}, "notes_on_the_results": {"notes": ["The fit is too poor for any of the figures below to be given as a value. Such a misfit comes from couplings of more than two spins, from orbitals that are filled differently in different orders, or from longer couplings than could be fitted.", "They are fitted to E = −Σ J e·e over pairs of unit vectors, so a positive J favours parallel spins. There are 7 couplings, out to 5.4 Å, which take in those of longer bonds. Of the couplings, 4 are too small to tell from none, and taken as none. The fit has no separate term for one bond within that reach, at 5.43 Å, so its coupling is either missing or taken in by others. The fit misses the energies by 10 meV per spin, where those energies span 110 meV per spin. The spins are Co 4.0 and Mn 3.0 μB, by the orders' net moments.", "The chief couplings in meV, each with the first atom's number of such neighbours and how their spins lie: Co–Mn +10.6 (0.5 at 3.75 Å, opposed), +10.6 (0.5 at 3.76 Å, parallel), +20.4 (2 at 3.91 Å, parallel), +19.6 (2 at 3.91 Å, parallel).", "All of one atom's couplings add up to: Co +80.0, Mn +80.0 meV. In such a sum each counts as positive where it favours this order. In the model, parallel spins lie 5.3 meV per spin below this order, with the structure held.", "Cooled in UppASD, the model ends in another collinear order, 5.3 meV per spin below this order. That gain is 11.7% of the cooled state's energy. In that state the Co–Mn pairs at 3.75 Å that are opposed in this order have a mean cosine of +1.00. The gain is under twice what the fit misses its own energies by, so it doesn't show which state is really lower.", "In a classical Monte Carlo (UppASD) the cooled state orders at 229 K, against 350 K in mean field. That state isn't the collinear order that was calculated. The Curie–Weiss temperature is +336 K for these classical spins.", "With the same couplings, quantum spins that all had one S would have mean-field and Curie–Weiss temperatures (S + 1)/S times as large as these classical ones. But the model's moments differ in size, and if the real spins do too, no such factor holds.", "The remaining notes are on the crystal's structure and ground state.", "The crystal's relaxation began in space group F-43m with 10 atoms in the primitive cell, and didn't keep that symmetry."]}, "run_times": {"this_property": ["r²SCAN+U single point, 31 runs (spin-polarised): from 12 s (40 atoms, 18 k-points) to 1.9 min (80 atoms, 16 k-points) on 16 vCPUs (AMD EPYC), summing to 28 min.", "UppASD, classical Heisenberg Monte Carlo temperature scan with the model's ground state (8 spins and 20 couplings per cell, supercells of some thousands of spins): 54 s on 16 vCPUs (AMD EPYC).", "Together these used 7.7 vCPU-hours."]}}